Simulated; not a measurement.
{"property": "migration barrier, by several methods", "host": "GaN", "host_structure": "wurtzite", "defect": "interstitial Ti", "charge": 3, "unpaired_electrons": 1, "definition": "The highest point of the lowest path that was found on which the guest can travel without end in at least one direction, counted from the defect's lowest form (a form is a relaxed local minimum), at a fixed charge and spin. As for diffusion in equilibrium, the path needn't pass through that form, though a guest that starts there has to get out of it first. The guest may take a host atom's site while that atom stays beside it (within 3.3 Å for the lowest form, unless the path has a lower one, and about 4.7 Å on the way, or 0.3 Å more in the larger cell). It leaves out the energy to form the defect, and any trapping at others. That path is r²SCAN's, for travel within the (0 0 1) plane. A rough first look in r²SCAN tried the charges +4, +3 and +2. This one was taken as the lowest of those over part of the gap. It needn't be the stable one at a given Fermi level.", "in_every_method": "The structures are r²SCAN's, in fixed supercells on the host's r²SCAN lattice, and the other methods' values are at those. A method shares the doubts of those that it builds on. There is no zero-point, thermal or spin–orbit term, and the two functionals have no added dispersion term. The number of unpaired electrons is held. A charged cell has a uniform background, and no correction, which would nearly cancel in a barrier.", "check_against_measurements": "Only the two functionals were set against measurements of anything like this defect. The search can miss a lower form or path, which no later method would mend, and a measured barrier can include trapping or be along a harder direction.", "methods": [{"method": "r²SCAN", "program": "dft", "how": "Plane-wave PAW DFT, on the host's r²SCAN lattice, with the supercell fixed and all atoms free. Forms were relaxed from many starts and joined by climbing-image elastic bands, in r²SCAN at 420 eV, in 96 sites with one mean-value k-point. The search then went on from its low forms and hops in 300 sites with one mean-value k-point. In all it took 81 relaxations and 86 bands in r²SCAN. r²SCAN's barrier is from single points on the deciding structures, at 520 eV with 2×2×2 k-points. Those runs were made earlier, and aren't among the times below.", "known_error": "It missed 10 loosely measured barriers of interstitials, most in nitrides, by 0.43 eV on average (at worst 1.15 too low).", "barrier_eV": 1.9}, {"method": "HSE06", "program": "dft", "how": "r²SCAN's value, plus the change from r²SCAN to HSE06 in self-consistent single points, in 96 sites at 520 eV with one mean-value k-point.", "known_error": "With its own structures it did about as well as r²SCAN on those.", "barrier_eV": 2.01}, {"method": "RPA+ on r²SCAN's orbitals", "program": "dft", "how": "r²SCAN's value, plus the change from r²SCAN to exact exchange with random-phase correlation and a local short-range correction, evaluated once on r²SCAN's orbitals. That is for the whole cell of 96 sites at 500 eV, without the cores' correlation, at the one k-point (½, ½, 0).", "known_error": "It wasn't checked on this sort of defect, and was no nearer than r²SCAN to other guests' measured barriers. Another k-point moved its change by up to 0.24 eV in a test with a small gap, and by 0.03 or less in four others.", "barrier_eV": 2.06, "each_run_with_its_scf": ["52.5 minutes on 32 vCPUs, with 37 GiB", "44.6 minutes on 32 vCPUs, with 37 GiB"]}, {"method": "RPA+ on HSE06's orbitals", "program": "dft", "how": "HSE06's value, plus the change from HSE06 to exact exchange with random-phase correlation and a local short-range correction, evaluated once on HSE06's orbitals. That is for the whole cell of 96 sites at 500 eV, without the cores' correlation, at the one k-point (½, ½, 0).", "known_error": "It wasn't checked on this sort of defect, and was no nearer than r²SCAN to other guests' measured barriers. Other k-points moved its change by up to 0.05 eV in five hops in Si and Ge.", "barrier_eV": 2.08, "each_run_with_its_scf": ["79.0 minutes on 60 vCPUs, with 50 GiB", "58.0 minutes on 60 vCPUs, with 50 GiB"]}, {"method": "CCSD(T) embedded in RPA+", "program": "dft", "how": "The value in RPA+ on HSE06's orbitals, plus the change when coupled cluster with singles, doubles and perturbative triples replaces it for a region around the defect, in the same cell and at the same k-point. It keeps about 8 to 11 virtual natural orbitals for each occupied one, with an MP2 correction for more. The rest of the crystal stays in RPA+.", "known_error": "It wasn't checked on this sort of defect, and was no nearer than r²SCAN to other guests' measured barriers. A larger region or more virtual orbitals moved it by up to 0.03 eV in five simple closed-shell hops.", "why_null": "It wasn't run, since a region of whole shells, with all the nearest neighbours of the atoms that change, would have over about 33 occupied orbitals, the limit that was set for these machines' memory.", "barrier_eV": null}], "structures": {"about": "r²SCAN's places in the smaller cell, in Å, of the atoms near the change, at the minimum and then at the saddle, where like atoms are paired by nearness. The saddle needn't lie beside the minimum, so the arrows needn't show a single hop, and an atom's periodic image may be nearer to the guest than the place that is shown.", "unit_cell_ang": [[3.183, 0.0, 0.0], [-1.591, 2.757, 0.0], [0.0, 0.0, 5.183]], "supercell_ang": [[0.0, 0.0, -10.367], [9.549, -5.513, 0.0], [-9.549, -5.513, 0.0]], "atoms": ["Ti 0.00 0.00 0.00 → 0.89 -0.29 0.43", "Ga 0.00 -1.64 -1.81 → -0.27 -1.69 -1.23", "Ga 1.74 -0.59 1.81 → 2.41 -0.23 2.24", "N 1.60 -0.55 3.70 → 1.65 -0.52 3.87", "N 0.00 -1.43 1.15 → -0.25 -1.66 0.85", "N 0.00 -3.47 -1.72 → -0.02 -3.45 -1.68", "N -1.57 -0.49 -1.58 → -1.68 -0.54 -1.68", "N 3.21 -1.48 1.00 → 3.17 -1.42 0.99", "N 1.54 1.22 0.93 → 1.69 1.36 1.06", "N 1.56 -0.49 -1.58 → 1.52 -0.55 -1.49", "N -1.54 1.22 0.94 → -1.48 1.21 0.97", "N 0.00 -1.49 -4.04 → -0.02 -1.49 -4.17", "Ga 1.74 1.44 -1.09 → 1.65 1.48 -1.21", "Ga -1.75 1.44 -1.09 → -1.60 1.27 -0.99", "Ga -1.74 -0.59 1.81 → -1.71 -0.60 1.66", "Ga 4.80 -0.56 1.63 → 4.92 -0.56 1.59", "Ga 0.00 -3.49 -3.69 → 0.00 -3.37 -3.63", "Ga 3.23 -1.50 4.25 → 3.25 -1.56 4.41", "N 4.78 -0.56 3.57 → 4.73 -0.56 3.56", "N 0.00 2.19 -1.58 → -0.03 2.23 -1.61", "Ga 1.67 -0.49 -3.62 → 1.56 -0.56 -3.56", "Ga -1.67 -0.49 -3.62 → -1.64 -0.54 -3.62", "Ga 3.19 2.20 1.62 → 3.29 2.34 1.65", "Ga 1.60 1.32 4.24 → 1.58 1.38 4.37", "Ga 0.00 2.27 1.67 → 0.01 2.26 1.70", "N 3.17 2.20 3.56 → 3.18 2.19 3.60", "Ga -1.60 -4.25 -0.96 → -1.63 -4.29 -0.97", "Ga 3.18 -1.46 -0.95 → 3.22 -1.48 -1.00", "Ga -3.18 -1.46 -0.95 → -3.25 -1.47 -0.98", "N 4.77 1.27 0.98 → 4.79 1.28 1.00", "Ga 3.19 -3.33 1.63 → 3.18 -3.30 1.65", "Ga 0.00 -1.49 4.27 → -0.01 -1.49 4.23", "Ga 1.60 -4.25 -0.96 → 1.59 -4.25 -0.96", "Ga 0.00 -3.34 1.66 → -0.03 -3.40 1.64"]}, "run_times": ["r²SCAN single point, in the DFT code, 2 runs (97 atoms): 18 to 20 s each on 16 vCPUs (AMD EPYC).", "HSE06 single point, in the DFT code, 2 runs (97 atoms): 128 to 132 s each on 16 vCPUs (AMD EPYC).", "RPA+ single point on r²SCAN's orbitals, in the DFT code, 2 runs (97 atoms): 2,680 to 3,149 s each on 32 vCPUs (AMD EPYC).", "RPA+ single point on HSE06's orbitals, in the DFT code, 2 runs (97 atoms): 3,481 to 4,743 s each on 60 vCPUs (Intel Xeon)."]}